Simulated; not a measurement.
{"formula": "La3PS2", "space_group": "P-3m1", "property": "relaxed structure and formation energy", "method": {"name": "r²SCAN+rVV10", "program": "dft"}, "notes": ["A learned potential took the relaxation's first steps, and DFT finished it. No distortion of lower symmetry was looked for, except any that an order of spins or orbitals brings, so the crystal may be unstable against one.", "The hull is built from a list of measured and predicted phases of these elements, in the same method. Most of those were relaxed by a learned potential and then loosely by DFT, which in a few left the potential's cell as it was.", "The states at the Fermi level are averaged over about 0.1 eV.", "A label such as La1 counts that element's sites, in the structure's order.", "The formation energy is relative to double hcp La, black P (measured enthalpies usually start from red P or else from white P, which lies higher) and orthorhombic S₈."], "structure": {"cell": {"a": 4.196, "c": 10.247}, "sites": [["La", "1a", 0, 0, 0], ["La", "2d", "1/3", "2/3", 0.3349], ["P", "1b", 0, 0, 0.5], ["S", "2d", "1/3", "2/3", 0.8368]], "relaxed_in": "r²SCAN+rVV10", "before_relaxation": {"source": "a calculated one from the Open Quantum Materials Database", "space_group": "P-3m1", "cell": {"a": 4.194, "c": 10.254}, "sites": [["La", "1a", 0, 0, 0], ["La", "2d", "1/3", "2/3", 0.3354], ["P", "1b", 0, 0, 0.5], ["S", "2d", "1/3", "2/3", 0.8358]]}}, "values": {"formation_energy_eV_per_atom": -2.283, "energy_above_hull_meV_per_atom": 13, "cohesive_energy_eV_per_atom": 6.01, "band_gap_eV": 0.0, "states_at_fermi_level_per_eV_per_atom": 0.4, "unenhanced_sommerfeld_coefficient_mJ_per_K2_per_mol_of_atoms": 0.94, "density_g_per_cm3": 5.44, "volume_Å3_per_atom": 26.04, "magnetic_order": "none", "dimensions_of_bonding": 3, "is_polar": false, "nearest_neighbours_Å": {"La–S": 2.94, "La–P": 2.95}, "neighbours": {"La1": "6 S at 2.94 Å [LaS₆ octahedron]", "La2": "3 P at 2.95 Å and 3 S at 2.99 Å [LaP₃S₃ octahedron]", "P": "6 La at 2.95 Å", "S": "6 La (3 at 2.94 and 3 at 2.99 Å)"}, "lowest_mixture_of_other_formulas": [{"formula": "La8P3S5", "space_group": "R-3m", "share_of_atoms": 0.667, "formation_energy_eV_per_atom": -2.27, "structure_is_by_analogy": true}, {"formula": "La4PS3", "space_group": "I4/mmm", "share_of_atoms": 0.333, "formation_energy_eV_per_atom": -2.339, "structure_is_from": "Alexandria"}], "energy_above_that_mixture_meV_per_atom": 10}, "notes_on_the_results": {"notes": ["Through its 6 S, La1 shares edges with 12 La, and corners with 6 La (La–S–La 179°). Through its 3 P and 3 S, La2 shares edges with 12 La, and corners with 6 La (La–P/S–La 179 to 180°).", "The crystal lies 13 meV per atom above another structure of this formula, one from Alexandria in space group Immm. That structure has a formation energy of −2.296 eV per atom and 26.1 Å³ per atom, and is listed with 6 atoms in its primitive cell. On its own mesh of k-points, that structure's gap is zero in r²SCAN+rVV10.", "No lower state came from starting with parallel or opposed spins."], "on_the_method": {"known_error": "On compounds with a large volume per atom in our tests, it missed measured formation enthalpies by 0.06 eV per atom and volumes by 1.7% on average. Its competing phases and elements may have used any of our builds. Put on one zero, their energies agreed within 0.13 meV per atom in nine of ten, but about one magnetic run in fifty ended in another state."}}, "run_times": {"relaxation_and_ground_state": ["The learned potential PET-MAD, first guess at the structure, which DFT may not use (6 atoms): 12 s on 4 vCPUs (AMD EPYC).", "r²SCAN+rVV10 single point, 7 runs (6 atoms): from 7 s (243 k-points, light settings) to 12 s (576 k-points) on 4 vCPUs (AMD EPYC), summing to 71 s.", "r²SCAN+rVV10 single point, 3 runs (12 atoms, 144 k-points, spin-polarised, light settings): 6 to 8 s each on 16 vCPUs (AMD EPYC), summing to 22 s.", "r²SCAN+rVV10 relaxation, 2 runs (6 atoms, 4 steps): 7 s (243 k-points) and 8 s (576 k-points) on 16 vCPUs (AMD EPYC).", "r²SCAN+rVV10 single point with band energies (6 atoms, 400 k-points, bands at 192 k-points): 8 s on 16 vCPUs (AMD EPYC).", "Together these used 18 vCPU-minutes."]}}